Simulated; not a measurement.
{"formula": "LiLaTe", "space_group": "P-6m2", "property": "Bader charges", "method": {"name": "r²SCAN+rVV10, with Bader's analysis of the density", "program": "our DFT code", "known_error": "In our tests on over 100 crystals, our DFT code's and VASP's mean charges of an element differed by 0.01 e in the median, and by about 0.3 e at most, in perchlorates, where our DFT code's match a calculation with all the electrons."}, "notes": ["A Bader charge is not an oxidation state: in a salt it's usually smaller, and in an alloy it also counts how the atoms share the space.", "Our own script averages the atoms' charges, and gives any maximum of the density on a bond between two like atoms of a non-metal or metalloid to those atoms.", "Electrons between the atoms, as in an electride, count as an atom's unless the density has a maximum there.", "The values leave out spin–orbit coupling."], "caution": "The crystal's structure or ground state is in some doubt; see the notes after the results.", "values": {"mean_charges_e": {"Li": 0.83, "La": 0.92, "Te": -1.73}, "mean_basin_volumes_Å3": {"Li": 3.6, "La": 30.9, "Te": 41.6}}, "structure": {"cell": {"a": 4.509, "c": 4.332}, "sites": [["Li", "1a", 0, 0, 0], ["La", "1d", "1/3", "2/3", 0.5], ["Te", "1e", "2/3", "1/3", 0]], "relaxed_in": "r²SCAN+rVV10", "starting_structure": "a calculated one from the Alexandria database"}, "ground_state": {"method": "r²SCAN+rVV10", "program": "our DFT code", "energy_above_hull_meV_per_atom": 9, "magnetic_order": "none"}, "notes_on_the_results": {"notes": ["The remaining notes are on the crystal's structure and ground state.", "The ground state's bands, in r²SCAN+rVV10, touch or overlap only slightly, and that functional can close a real gap."]}, "run_times": {"this_property": ["Our DFT code, r²SCAN+rVV10 single point with Bader charges (3 atoms, 15×15×15 k-mesh): 9 s on 4 vCPUs (AMD EPYC)."]}}